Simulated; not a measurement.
{"formula": "Cu2MgO3", "space_group": "Pmmn", "property": "magnetic ordering temperature, exchange couplings and magnons", "method": {"name": "r²SCAN linear response, with a classical Monte Carlo", "program": "The DFT code and UppASD 6.0.2"}, "notes": ["The spins are turned slightly, with all the electrons free to relax, and the energy is mapped on E = −Σ J e·e over pairs of unit vectors, so a positive J favours parallel spins.", "The magnons are from linear spin-wave theory without anisotropy.", "The Curie–Weiss temperature is much rougher than an ordering temperature, and can have the wrong sign where couplings compete.", "A coupling's neighbours are the number of such pairs that an atom of its first site has, on average.", "With the same couplings, quantum spins S would have mean-field and Curie–Weiss temperatures (S + 1)/S times as large as these classical ones.", "An element's sites are numbered as they come in the structure.", "The remaining notes are on the crystal's structure and ground state.", "r²SCAN can choose the wrong magnetic order, or give one to a crystal that really has none."], "caution": "The crystal's structure or ground state is in some doubt; see the notes after the results.", "values": {"neel_temperature_K": 182, "mean_field_temperature_K": 398, "curie_weiss_temperature_K": -215, "model_keeps_the_order": true, "magnon_bandwidth_meV": 323, "fastest_magnon_speed_km_per_s": 140, "slowest_magnon_speed_km_per_s": 29, "mean_spins_with_what_they_induce_μB": {"Cu": 0.79}, "chief_couplings": [{"pair": "Cu–Cu", "distance_Å": 2.78, "neighbours": 2, "spins": "half opposed", "J_meV": 4.6}, {"pair": "Cu–Cu", "distance_Å": 3.06, "neighbours": 1, "spins": "parallel", "J_meV": 5.7}, {"pair": "Cu–Cu", "distance_Å": 3.18, "neighbours": 2, "spins": "parallel", "J_meV": -0.07}, {"pair": "Cu–Cu", "distance_Å": 3.35, "neighbours": 2, "spins": "half opposed", "J_meV": -0.14}, {"pair": "Cu–Cu", "distance_Å": 4.0, "neighbours": 2, "spins": "opposed", "J_meV": -41.1}, {"pair": "Cu–Cu", "distance_Å": 4.42, "neighbours": 2, "spins": "parallel", "J_meV": 3.8}, {"pair": "Cu–Cu", "distance_Å": 8.0, "neighbours": 2, "spins": "parallel", "J_meV": 3.1}]}, "measured": ["Measured: Néel temperature 95 K."], "structure": {"origin_choice": 2, "cell": {"a": 4.001, "b": 9.381, "c": 3.184}, "sites": [["Cu", "4e", 0.25, 0.5867, 0.1652], ["Mg", "2a", 0.25, 0.25, 0.3809], ["O", "2b", 0.25, 0.75, 0.5238], ["O", "4e", 0.25, 0.0969, 0.8892]], "relaxed_in": "r²SCAN", "starting_structure": "a measured one from the Crystallography Open Database"}, "ground_state": {"method": "r²SCAN", "program": "dft", "energy_above_hull_meV_per_atom": 35, "magnetic_order": "antiferromagnetic"}, "notes_on_the_results": {"notes": ["In this calculation it is an insulator. The moment on O1 (0.14 μB) counts as induced, and not as a spin. Induced moments are by Hirshfeld's partitioning.", "All of one atom's couplings add up to: Cu +103 meV. In such a sum each counts as positive where it favours this order. The model fades them out between 7 and 14 Å, and each sum is of the faded ones, though the chief couplings are given whole. In the model, parallel spins lie 79 meV per spin above this order, with the structure held.", "In the model this order is stable against every small turn, so no spiral, canting or other order lies lower.", "The response is on a k-mesh of 90 points, with a smearing of 0.05 eV.", "On Cu, r²SCAN's magnons are probably too high, as Sr₂CuO₂Cl₂'s are by nearly half.", "The remaining notes are on the crystal's structure and ground state.", "Without a U, the gap in r²SCAN of a compound with moments on an open d shell can be several times too narrow."]}, "run_times": {"this_property": ["r²SCAN single point (24 atoms, 70 k-points, spin-polarised, light settings): 9 s on 16 vCPUs (AMD EPYC).", "r²SCAN single point with exchange couplings (24 atoms, 90 k-points, spin-polarised): 2.2 min on 16 vCPUs (Intel Xeon).", "UppASD, classical Heisenberg Monte Carlo temperature scan with the model's ground state and spin waves (8 spins and 1,596 couplings per cell, supercells of some thousands of spins): 3.4 min on 2 vCPUs (AMD EPYC).", "Together these used 44 vCPU-minutes."]}}